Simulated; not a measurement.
{"formula": "MgSnO3", "space_group": "R3c", "property": "point defect", "of": {"defect": "interstitial Sn"}, "method": {"name": "HSE06 supercell at one k-point, with the atoms held where r²SCAN left them after a search in PBEsol, and corrected for its size", "program": "VASP 6.6.1, with our DFT code for the band gap and the permittivities, and pydefect 0.10.1 for the correction", "known_error": "This sort of defect wasn't checked systematically, but donors' levels deeper than 0.1 eV were 0.3 eV from measured ones on average, and anion vacancies' 0.5 eV."}, "notes": ["Charges from +4 to 0 were calculated, in a supercell of 80 atoms whose images lie 10.5 Å apart. There, at one mean-value k-point, away from Γ, VASP relaxed 18 defect structures with PBEsol, and then, with r²SCAN, the best at each charge that the defect held. A relaxation stops, often at its first step in the second functional, once it is predicted to gain under 4 meV more in the first or 8 meV in the second, and that gain is counted. One that runs out of steps may have up to 50 meV left. The size correction (after Kumagai and Oba) uses a static permittivity of 9.7 to 12.4 by axis.", "The remaining notes are on the crystal's structure and ground state.", "The gap in r²SCAN is typically 20 to 30% too narrow, by our tests."], "caution": "Some of these results are doubtful; see the notes after them.", "structure": {"cell": {"a": 5.238, "c": 14.04}, "sites": [["Mg", "6a", 0, 0, 0], ["Sn", "6a", 0, 0, 0.2091], ["O", "18b", 0.0355, 0.3635, 0.2741]], "relaxed_in": "r²SCAN", "starting_structure": "a calculated one from the Alexandria database"}, "values": {"host_band_gap_eV": 4.14, "stable_charges": null, "transition_levels": [{"charges": "+4/+3", "above_valence_band_eV": 3.51, "below_conduction_band_eV": 0.63}, {"charges": "+3/+2", "above_valence_band_eV": null, "below_conduction_band_eV": null}, {"charges": "+2/+1", "above_valence_band_eV": null, "below_conduction_band_eV": null}, {"charges": "+1/0", "above_valence_band_eV": null, "below_conduction_band_eV": null}]}, "ground_state": {"method": "r²SCAN", "program": "our DFT code", "energy_above_hull_meV_per_atom": 6, "magnetic_order": "none"}, "notes_on_the_results": {"notes": ["VASP then ran HSE06 on two of the defect's structures and on the perfect cell, with the atoms held. Those are the states that were stable in r²SCAN or might become so, and the hybrid hasn't tested any other charge. The valence-band top is the perfect cell's highest level, moved by r²SCAN's step from its k-point to the true top, and the gap of 4.1 eV is HSE06's by our DFT code. These values leave out spin–orbit coupling, which hardly changes the ground state's gap.", "As the Fermi level rises through the gap, the defect's charge seems to go from +4 to +3, then +2, then +1, then 0. (+4/+3) lies 3.51 eV above the valence-band top and 0.63 eV below the conduction-band bottom. (+3/+2) isn't settled: at a charge of +2, a further electron may well be held like the one before it, but this method can't show by how much. (+2/+1) isn't settled: at a charge of +2, a further electron may well be held like the one before it, but this method can't show by how much. (+1/0) isn't settled: at a charge of +1, a further electron may well be held like the one before it, but this method can't show by how much. It isn't known whether the defect can turn negative.", "Counting from the valence-band top, the study from r²SCAN's energies, in the same gap, has (+4/+3) at 2.90 eV; (+3/+2) not settled; (+2/+1) not settled; (+1/0) not settled. That study's energy at a charge of +3 isn't plain r²SCAN's, whose self-interaction tends to spread a carrier. The trapped electron's energy is taken from its orbital, as calculated in the same structure without that carrier. Not all of that study's levels are settled.", "At a charge of +3, with one unpaired electron and 33% of the atoms' spin on one Sn, it has 6 O at 2.08 to 2.41 Å, and one Mg atom has moved 3.1 Å away from it. At a charge of +4, it has 6 O at 2.01 to 2.21 Å, and one Mg atom has moved 3.1 Å away from it.", "With self-interaction taken out, the study in r²SCAN traps an electron 1.24 eV from the conduction-band bottom, at a charge of +3. Methods can differ by half an eV or more on such a carrier, even on one structure.", "Each charge's spin was chosen in PBEsol, at a k-point that splits degenerate levels, so a higher one may be the true one. Only its likeliest places were calculated, so a lower one may have been missed. At a charge of +3 and +4 it has pushed one Mg so far that it may have taken that atom's site, and left that atom as the interstitial. The two may then cost less apart. Only the nearest neighbours are listed, so longer bonds may be left out.", "HSE06 often makes so wide a gap too narrow, by a few tenths of an eV or, in the widest, by over 2 eV, so levels may lie further from one edge or both than is given, and one just inside the true gap may be missed."]}, "run_times": {"this_property": ["Our DFT code, r²SCAN single point (10 atoms, 108 k-points): 7 s on 4 vCPUs (AMD EPYC).", "Our DFT code, HSE06 single point with band energies (10 atoms, 4×4×4 k-mesh, bands at 2 k-points): 19 s on 16 vCPUs (AMD EPYC).", "Our DFT code, r²SCAN single point with band energies (10 atoms, 196 k-points, bands at 4 k-points): 9 s on 4 vCPUs (AMD EPYC).", "Our DFT code, r²SCAN DFPT Γ-point phonons, permittivity and Born charges with their ground state (10 atoms, 108 k-points, further k-points of its own for the field's response): 22 s on 16 vCPUs (AMD EPYC).", "pydefect, finite-size charge corrections, 27 runs: 2 to 3 s each on 4 vCPUs, summing to 57 s.", "Its runs, timed or not, include those on the perfect crystal, and the semilocal search for the defect's structures."]}}